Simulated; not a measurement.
{"formula": "Am8Sb3O8", "space_group": "C2/m", "property": "electric field gradients and quadrupole couplings", "method": {"name": "r²SCAN", "program": "dft", "known_error": "In our tests on 74 crystals, none a known magnet or with a U, 83 quadrupole couplings lay typically 10% from the measured ones, but small ones can be far off, and in four salts with nearly degenerate d orbitals Fe's Mössbauer splittings were mostly 1.6 to 3 times too large."}, "notes": ["The gradients are for atoms at rest. Vzz is the tensor's principal value of largest size. A coupling is the size of eQVzz/h, for the isotope's tabulated quadrupole moment Q (Stone, IAEA, INDC(NDS)-0833, 2021). A site's number counts its element's sites in the structure's order.", "Spin–orbit coupling is left out, which can move the gradients at and beside Am and Sb. In our tests it moved some heavy elements' by next to nothing, and Bi's in Bi₂Se₃ by over half.", "The gradients are those of the magnetic state, whose order, uneven filling of the orbitals or slight distortion can give a site a gradient or an asymmetry that the structure's symmetry forbids. Where it makes a site's atoms differ, the largest is given. An NQR line leaves out the hyperfine field of that order, which would split it.", "The remaining notes are on the crystal's structure and ground state.", "Nearly all the compounds of Am from which the hull is built are copies of like elements' compounds, so a missing competing phase is likelier than usual.", "A partly filled 5f shell has several states in r²SCAN, and a calculation can end in one that is up to 0.1 eV per atom above the lowest, with another gap and another ranking of the magnetic orders. In our tests, r²SCAN's volumes for metals with moments on americium ran from 4 to 15% too large. In our tests against measurement, r²SCAN bound trivalent americium too weakly, by about 0.8 eV for each Am atom, and tetravalent by 0.4. So it can make americium divalent where it really isn't.", "The ground state's moments on americium are the spins alone, without the orbital moments that spin–orbit coupling brings. In trivalent americium, the usual kind, the orbital moment cancels the spin, so americium may really have no moment.", "DFT can miss strong correlation in the 5f bands of americium, so the real states at the Fermi level may be quite different.", "Without a U, r²SCAN can turn an insulating oxide or halide with moments into a metal.", "r²SCAN can give a metal moments that are too large, or that the real one lacks, and can choose the wrong order."], "caution": "Some of these results are doubtful; see the notes after them.", "structure": {"cell": {"a": 13.765, "b": 3.858, "c": 15.274, "beta": 108.23}, "sites": [["Am", "4i", 0.1212, 0, 0.6514], ["Am", "4i", 0.2842, 0, 0.9121], ["Am", "4i", 0.3552, 0, 0.5728], ["Am", "4i", 0.4555, 0, 0.1748], ["Sb", "2a", 0, 0, 0], ["Sb", "4i", 0.1734, 0, 0.2634], ["O", "4i", 0.1202, 0, 0.7978], ["O", "4i", 0.1675, 0, 0.5158], ["O", "4i", 0.2965, 0, 0.0666], ["O", "4i", 0.4722, 0, 0.3553]], "relaxed_in": "r²SCAN", "starting_structure": "a guess, made by putting other elements into another crystal's structure, with its cell estimated from like compounds, by learned potentials and a fit to DFT's volumes"}, "values": {"sites": {"Am1": {"Vzz_1e21_V_per_m2": null}, "Am2": {"Vzz_1e21_V_per_m2": null}, "Am3": {"Vzz_1e21_V_per_m2": null}, "Am4": {"Vzz_1e21_V_per_m2": null}, "Sb1": {"Vzz_1e21_V_per_m2": 24.7, "asymmetry": 0.63, "Vzz_axis": "along b", "isotope": "121Sb", "quadrupole_coupling_size_MHz": 324, "highest_NQR_line_MHz": 91.1}, "Sb2": {"Vzz_1e21_V_per_m2": 19.1, "asymmetry": 0.27, "Vzz_axis": "along b", "isotope": "121Sb", "quadrupole_coupling_size_MHz": 250, "highest_NQR_line_MHz": 74.0}, "O1": {"Vzz_1e21_V_per_m2": 0.65, "asymmetry": 0.66, "isotope": "17O", "quadrupole_coupling_size_MHz": 0.404, "highest_NQR_line_MHz": 0.113}, "O2": {"Vzz_1e21_V_per_m2": 1.33, "asymmetry": 0.14, "isotope": "17O", "quadrupole_coupling_size_MHz": 0.822, "highest_NQR_line_MHz": 0.246}, "O3": {"Vzz_1e21_V_per_m2": -0.26, "asymmetry": 0.17, "isotope": "17O", "quadrupole_coupling_size_MHz": 0.158, "highest_NQR_line_MHz": 0.047}, "O4": {"Vzz_1e21_V_per_m2": 1.78, "asymmetry": 0.1, "isotope": "17O", "quadrupole_coupling_size_MHz": 1.1, "highest_NQR_line_MHz": 0.33}}}, "ground_state": {"method": "r²SCAN", "program": "dft", "energy_above_hull_meV_per_atom": 5, "magnetic_order": "ferromagnetic"}, "notes_on_the_results": {"notes": ["In 10²¹ V/m², Vzz comes out as +49.0 (asymmetry 0.58) at Am1, +20.7 (asymmetry 0.06) at Am2, +38.9 (asymmetry 0.31) at Am3 and +28.9 (asymmetry 0.57) at Am4. That isn't given as a value, since the f shell may be partly filled, and this calculation can't be relied on for which of its orbitals are filled.", "By Löwdin's projections, Sb1's p orbital along the axis of Vzz holds 1.02 electrons, and the two across it 1.22 each on average; Sb2's p orbital along the axis of Vzz holds 1.04 electrons, and the two across it 1.23 each on average. These counts move charge from anions to cations, so they compare only between sites with like neighbours, and to about 0.03 electron. In our tests an imbalance of under 0.2 electron followed the gradient poorly.", "At O1, O2, O3 and O4, a coarser mesh of k-points may change the gradient by up to a quarter, or by 0.04 × 10²¹ V/m² where it is small."]}, "run_times": {"this_property": ["r²SCAN single point with electric field gradients, 2 runs (19 atoms, spin-polarised): 3.0 min (324 k-points) and 6.0 min (540 k-points) on 16 vCPUs (Intel Xeon).", "r²SCAN single point (19 atoms, 384 k-points, spin-polarised): 5.5 min on 16 vCPUs (Intel Xeon).", "Together these used 3.8 vCPU-hours."]}}